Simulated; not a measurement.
{"material": "amorphous Ta₆₀Hf₄₀ oxide", "family": "amorphous high-κ oxides", "design": {"base": "Ta", "second": "Hf", "second_percent": 40, "third": null, "third_percent": 0, "fourth": null, "fourth_percent": 0, "nitrogen": 0}, "nominal_atomic_percent": {"Hf": 12.12, "O": 69.7, "Ta": 18.18}, "method": "One cell of this glass, which learned potentials quenched from the melt and DFT then relaxed. One cell's values scatter about the glass's. Springs kept the hot anions from pairing. So fast a quench leaves more disorder than a real glass has, and the composition may really crystallise or unmix. VASP then calculated the cells in r²SCAN+rVV10 at one k-point, without spin. A cell counts as relaxed if no force is over 0.15 eV/Å. A learned potential proposes how the ions follow a strain or a field, and directions in which it slides are pinned. That can leave one cell's modulus a fifth too high. The moduli are Voigt's averages, an upper bound. Neighbours are counted within 1.32 times the cation's usual distance to its three nearest anions, and their means are over the cations. The mean bond length averages each kind of bond's median. The formation energy is from the elements' crystals and molecules, whose runs had their own cutoff and k-meshes, with no correction. The electrons' responses are plain r²SCAN's. The spectrum is of independent electrons on a finer mesh, with the empty bands raised by HSE06's shift. Tauc's line is fitted where α is 30,000 to 200,000 per cm, and no gap is given where it ends well below the cells' lowest transitions. The index is at 633 nm, from ε∞ in a finite field, with that spectrum's dispersion.", "check_against_measurements": {"summary": "Against measurements on dense films and bulk glasses of oxides and oxynitrides, this method's mean error, and its root-mean-square error in a change, were: density 1% low and 5% (45 cases); Young's modulus 18% low and 21% (29 cases); index 1% high and 3% (34 cases); dielectric constant κ 3% low and 37% (76 cases); Tauc gap 13% low and 23% (31 cases, and 1 with no value). Over amorphous materials of all sorts, they were 1% high and 2% for 50 bond lengths, and 1% high and 13% for 53 coordination numbers. No formation energy or thermal conductivity was compared.", "properties": {"density": {"bar": "met", "least_change_taken_as_resolved": "12%"}, "Young's modulus": {"bar": "missed, with an error in a change of 21% (23% among films), against a bar of 11% and 64% for predicting no change", "least_change_taken_as_resolved": "26%"}, "refractive index": {"bar": "missed, with an error in a change of 4.1% among films, against a bar of 3.5% and 19% for predicting no change", "least_change_taken_as_resolved": "7%"}, "dielectric constant κ": {"bar": "missed, with an error in a change of 37% (45% among films), against a bar of 15% and 90% for predicting no change", "least_change_taken_as_resolved": "57%"}, "Tauc gap": {"bar": "missed, with an error in a change of 23%, against a bar of 9% and 39% for predicting no change", "least_change_taken_as_resolved": "26%"}, "mean bond length": {"bar": "missed, with an error in a change of 2.7% among films, against a bar of 2% and 22% for predicting no change", "least_change_taken_as_resolved": "4%"}, "mean coordination number": {"bar": "missed, with an error in a change of 13% (15% among films), against a bar of 10% and 69% for predicting no change", "least_change_taken_as_resolved": "17%"}}}, "atoms_in_the_cell": {"Hf": 12, "O": 69, "Ta": 18}, "density_g_per_cm3": 8.385, "youngs_modulus_gpa": 107.472, "mean_coordination": 6.0, "mean_bond_length_angstrom": 2.028, "formation_energy_ev_per_atom": -3.288, "static_dielectric_constant": 16.915, "refractive_index": 2.105, "tauc_gap_ev": 4.857, "bulk_modulus_gpa": 82.089, "shear_modulus_gpa": 41.923, "electronic_dielectric_constant": 4.272, "hse06_gap_between_levels_at_gamma_ev": 4.701, "failures": [], "structure_from_the_learned_potential": {"cubic_cell_side_angstrom": 10.998, "positions_angstrom": {"Hf": [[3.246, 6.418, 3.891], [0.898, 2.638, 5.776], [10.623, 7.912, 3.086], [0.574, 6.928, 9.107], [0.528, 4.572, 2.913], [7.81, 4.501, 3.815], [6.001, 0.841, 7.414], [2.128, 9.038, 0.699], [8.264, 10.627, 4.932], [2.721, 8.654, 6.822], [1.842, 3.458, 10.63], [10.178, 10.401, 10.952]], "O": [[9.825, 0.934, 4.37], [9.439, 9.932, 6.356], [2.952, 2.5, 5.103], [8.38, 3.148, 0.463], [0.907, 9.431, 4.054], [7.807, 6.518, 3.4], [6.221, 9.491, 10.375], [4.673, 8.533, 7.245], [4.125, 4.836, 8.272], [9.944, 5.803, 10.17], [10.32, 0.735, 1.5], [2.14, 7.397, 10.63], [8.131, 0.45, 0.075], [5.182, 2.627, 6.794], [0.273, 4.112, 0.922], [2.605, 10.369, 5.761], [2.007, 3.367, 7.254], [7.036, 8.981, 4.99], [7.275, 6.602, 0.683], [2.819, 2.702, 1.361], [4.078, 0.416, 3.499], [2.965, 8.656, 2.488], [10.136, 3.247, 6.511], [9.64, 4.351, 3.284], [3.954, 8.492, 4.831], [4.306, 0.202, 8.263], [1.219, 6.533, 3.066], [4.967, 7.218, 9.612], [1.783, 0.416, 2.935], [0.526, 0.843, 6.601], [2.479, 7.053, 8.173], [4.729, 2.729, 3.014], [6.101, 8.688, 2.056], [0.464, 8.306, 7.242], [3.648, 10.083, 10.861], [6.243, 4.74, 2.427], [2.021, 7.201, 5.503], [8.604, 3.807, 8.883], [7.657, 4.391, 5.81], [1.562, 5.135, 9.547], [6.672, 7.127, 7.115], [10.676, 5.88, 7.616], [0.257, 9.302, 1.602], [2.861, 4.489, 3.022], [3.76, 5.186, 5.45], [6.517, 1.756, 9.191], [5.44, 6.642, 4.268], [7.311, 10.892, 2.958], [7.957, 1.502, 6.818], [7.948, 7.705, 9.345], [2.712, 1.938, 9.72], [10.032, 7.11, 4.871], [3.5, 4.812, 0.053], [0.941, 2.662, 3.6], [10.489, 8.334, 10.152], [0.028, 2.745, 9.801], [7.248, 2.545, 3.603], [5.896, 0.83, 1.213], [9.875, 6.846, 1.611], [6.247, 0.522, 5.23], [4.38, 6.249, 2.027], [1.214, 10.631, 10.672], [0.742, 4.783, 5.118], [8.618, 9.124, 0.758], [5.551, 3.292, 0.407], [10.098, 10.816, 8.968], [9.44, 9.583, 3.492], [6.777, 9.966, 7.768], [1.886, 10.004, 8.247]], "Ta": [[3.742, 3.801, 6.683], [10.794, 10.977, 3.111], [2.825, 2.11, 3.208], [2.891, 0.108, 9.49], [6.013, 1.189, 3.456], [6.885, 2.015, 10.955], [8.938, 7.295, 0.005], [0.31, 6.424, 5.971], [6.9, 10.081, 0.973], [2.826, 9.928, 3.964], [6.322, 6.813, 2.338], [8.449, 3.266, 7.074], [3.486, 6.097, 9.535], [6.341, 8.376, 8.68], [9.781, 3.89, 10.451], [4.462, 4.246, 1.7], [10.914, 10.28, 7.418], [5.777, 7.894, 5.67]]}}, "structure_relaxed_by_dft": {"cubic_cell_side_angstrom": 10.88, "positions_angstrom": {"Hf": [[3.128, 6.297, 3.775], [0.788, 2.88, 5.714], [10.38, 7.889, 3.019], [0.561, 6.814, 9.005], [0.408, 4.654, 2.855], [7.628, 4.449, 3.981], [5.774, 0.608, 7.238], [2.226, 8.9, 0.875], [8.191, 10.621, 4.905], [2.872, 8.73, 6.992], [1.871, 3.319, 10.436], [10.111, 10.242, 10.754]], "O": [[9.696, 1.055, 4.279], [9.491, 9.877, 6.189], [2.832, 2.53, 5.058], [8.393, 3.06, 0.714], [0.786, 9.32, 3.928], [7.572, 6.481, 3.591], [6.3, 9.438, 9.955], [4.652, 7.886, 7.345], [4.187, 4.803, 8.14], [9.774, 5.599, 10.004], [10.256, 0.756, 1.367], [2.206, 7.365, 10.56], [8.117, 0.461, 10.785], [4.971, 2.387, 6.712], [0.311, 3.996, 0.915], [1.951, 10.198, 5.875], [1.96, 3.549, 7.179], [7.172, 8.907, 4.703], [7.203, 6.478, 0.808], [2.804, 2.554, 1.25], [3.963, 0.472, 3.526], [3.033, 8.54, 2.758], [9.856, 3.354, 6.543], [9.485, 4.348, 3.499], [4.192, 9.274, 5.312], [4.105, 10.558, 8.0], [1.175, 6.58, 2.986], [5.051, 7.02, 9.718], [1.738, 0.416, 2.985], [0.465, 1.153, 6.631], [2.428, 6.956, 8.078], [4.653, 2.713, 2.937], [5.981, 8.639, 1.818], [0.551, 8.238, 7.142], [3.775, 9.947, 0.042], [6.105, 4.743, 2.574], [2.283, 7.402, 5.368], [8.22, 3.282, 9.091], [7.293, 4.18, 5.965], [1.557, 5.077, 9.481], [6.83, 7.019, 6.862], [10.67, 5.834, 7.427], [0.274, 9.141, 1.507], [2.745, 4.41, 2.873], [3.889, 5.056, 5.241], [6.252, 1.498, 8.978], [5.068, 7.091, 4.159], [7.204, 10.805, 2.766], [7.846, 1.285, 6.69], [7.871, 7.336, 9.24], [2.888, 1.887, 9.473], [9.961, 7.123, 4.849], [3.48, 4.685, 10.863], [0.842, 2.72, 3.531], [10.35, 8.171, 10.047], [0.064, 2.629, 9.66], [7.141, 2.512, 3.631], [5.878, 0.917, 0.977], [9.799, 6.554, 1.628], [6.137, 0.482, 5.101], [4.288, 6.176, 1.936], [1.353, 10.532, 10.689], [0.929, 4.934, 4.996], [8.515, 8.99, 0.71], [5.669, 3.385, 0.332], [10.125, 10.67, 8.808], [9.282, 9.584, 3.35], [6.513, 9.561, 7.219], [1.8, 9.837, 8.397]], "Ta": [[3.719, 3.764, 6.558], [10.639, 0.059, 3.033], [2.722, 2.151, 3.162], [2.937, 0.031, 9.535], [5.913, 1.161, 3.338], [6.95, 2.081, 10.62], [8.823, 7.123, 0.045], [0.474, 6.62, 5.899], [6.799, 10.031, 0.788], [2.714, 9.859, 4.134], [6.166, 6.815, 2.406], [8.197, 3.049, 7.144], [3.494, 6.014, 9.412], [6.285, 8.041, 8.547], [9.721, 3.738, 10.468], [4.464, 4.178, 1.617], [0.11, 10.294, 7.199], [5.862, 8.079, 5.648]]}}, "run_times": ["melt and quench on the learned potential PET-MAD-S 1.6 (with VASP's single points, to correct its pressure), 6 runs (99 atoms): 3,918 to 11,930 s each on 4 vCPUs (AMD EPYC, Intel Xeon).", "r²SCAN+rVV10 relaxation in VASP, 6 runs (99 atoms): 407 to 1,734 s each on 16 vCPUs (AMD EPYC, Intel Xeon).", "r²SCAN response to a field in VASP, 4 runs (99 atoms): 986 to 2,959 s each on 16 vCPUs (AMD EPYC, Intel Xeon).", "r²SCAN+rVV10 force constants in VASP, 4 runs (99 atoms): 573 to 1,323 s each on 16 vCPUs (AMD EPYC, Intel Xeon).", "r²SCAN+rVV10 elastic constants in VASP, 5 runs (99 atoms): 855 to 2,000 s each on 16 vCPUs (AMD EPYC, Intel Xeon).", "HSE06 levels in VASP, 4 runs (99 atoms): 270 to 318 s each on 16 vCPUs (AMD EPYC).", "r²SCAN optical spectrum in VASP, 4 runs (99 atoms): 455 to 3,308 s each on 16 vCPUs (AMD EPYC, Intel Xeon).", "r²SCAN+rVV10 elastic constants in VASP, with no result: 1,733 s on 16 vCPUs (AMD EPYC)."]}